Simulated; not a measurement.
{"series": "Capture at the levels of Hf_In–v_O in bixbyite In₂O₃", "what_changes": "the charge", "about": "These values are gathered from the members' own records, and the series may have further members that aren't given here. A pair of members is compared in the methods that have both. The methods disagree on it if two put it in opposite orders, each by more than any stated margin, and it's otherwise too close to tell if one is within that margin. Signs are counted likewise. A percentage is null where the mean size is within the margin. Agreement between methods doesn't show that they're right.", "quantities": [{"quantity": "the level above the valence band, in eV", "methods_and_checks": ["DFT, in supercells of 120 to 224 sites, with the screened hybrid HSE06, r²SCAN with 1/ε∞ of exact exchange (DD-r²SCAN), the middle-range hybrid HISS and plain r²SCAN. Each has its own band edges and its own curves, along the line between the two charges' minima. A small v is a vacancy. HSE06's levels passed their lab check, missing 55 measured ones, mostly in Si, Ge and GaN, by 0.13 eV on average (10% of the gap), while HISS's and r²SCAN's failed it. HSE06's differences within a host missed by 0.14 eV, nearly their own mean size, its only three in oxides were about 0.4 eV too shallow, and no gate oxide or silicon nitride was checked."], "members": [{"member": "(+3/+2)", "note": "It lies on site 2 of In's 2 kinds (6 O at a mean 2.19 Å in the crystal). Its own record has further notes.", "HSE06": 2.32, "DD-r²SCAN": 2.83, "HISS": 2.99, "r²SCAN": 1.49}, {"member": "(+2/+1)", "note": "It lies on site 2 of In's 2 kinds (6 O at a mean 2.19 Å in the crystal). Its own record has further notes.", "HSE06": 2.37, "DD-r²SCAN": 2.92, "r²SCAN": 1.61}]}, {"quantity": "the mean of the two charges' relaxation energies, in eV", "methods_and_checks": ["DFT, in supercells of 120 to 224 sites, with the screened hybrid HSE06, r²SCAN with 1/ε∞ of exact exchange (DD-r²SCAN), the middle-range hybrid HISS and plain r²SCAN. Each has its own band edges and its own curves, along the line between the two charges' minima. A small v is a vacancy. These missed their lab check: 20 in HSE06, mostly in GaN, were too large by 0.17 eV on average (53% of their mean), as an offset and not a factor, though changes within a host were good to 28%."], "members": [{"member": "(+3/+2)", "note": "It lies on site 2 of In's 2 kinds (6 O at a mean 2.19 Å in the crystal). Its own record has further notes. HSE06's, DD-r²SCAN's, HISS's and r²SCAN's rest on an extended curve."}, {"member": "(+2/+1)", "note": "It lies on site 2 of In's 2 kinds (6 O at a mean 2.19 Å in the crystal). Its own record has further notes. HSE06's, DD-r²SCAN's, HISS's and r²SCAN's rest on an extended curve.", "DD-r²SCAN": 0.72}]}, {"quantity": "the classical barrier to capturing an electron, in eV, where the level is in the gap and the curves give one under 2.5", "methods_and_checks": ["DFT, in supercells of 120 to 224 sites, with the screened hybrid HSE06, r²SCAN with 1/ε∞ of exact exchange (DD-r²SCAN), the middle-range hybrid HISS and plain r²SCAN. Each has its own band edges and its own curves, along the line between the two charges' minima. A small v is a vacancy. These missed their lab check: half of 16 in HSE06 were 0.12 to 2.3 eV where the measured activation energy is under 0.09, so a high one doesn't show that the real capture is slow."], "members": [{"member": "(+3/+2)", "note": "It lies on site 2 of In's 2 kinds (6 O at a mean 2.19 Å in the crystal). Its own record has further notes. HSE06's, DD-r²SCAN's, HISS's and r²SCAN's rest on an extended curve.", "HSE06": 0.03, "DD-r²SCAN": 0.0, "HISS": 0.03, "r²SCAN": 0.04}, {"member": "(+2/+1)", "note": "It lies on site 2 of In's 2 kinds (6 O at a mean 2.19 Å in the crystal). Its own record has further notes. HSE06's, DD-r²SCAN's, HISS's and r²SCAN's rest on an extended curve.", "HSE06": 0.05, "DD-r²SCAN": 0.0, "HISS": 0.01, "r²SCAN": 0.08}], "agreement": {"margin": 0.03, "all methods": {"on_each_member's_sign": {"agree": 0, "disagree": 0}, "on_each_pair's_order": {"agree": 0, "disagree": 0}}, "DD-r²SCAN against HSE06": {"on_each_member's_sign": {"agree": 0, "disagree": 0}, "on_each_pair's_order": {"agree": 0, "disagree": 0}, "mean_difference": -0.04, "mean_absolute_difference_as_percent_of_the_mean_size": 100.0, "mean_absolute_difference_in_changes_between_members_as_percent_of_their_mean_size": null}, "HISS against HSE06": {"on_each_member's_sign": {"agree": 0, "disagree": 0}, "on_each_pair's_order": {"agree": 0, "disagree": 0}, "mean_difference": -0.02, "mean_absolute_difference_as_percent_of_the_mean_size": 50.0, "mean_absolute_difference_in_changes_between_members_as_percent_of_their_mean_size": null}, "r²SCAN against HSE06": {"on_each_member's_sign": {"disagree": 0}, "on_each_pair's_order": {"agree": 0, "disagree": 0}, "mean_difference": 0.02, "mean_absolute_difference_as_percent_of_the_mean_size": 50.0, "mean_absolute_difference_in_changes_between_members_as_percent_of_their_mean_size": null}}}, {"quantity": "the classical barrier to capturing a hole, in eV, where the level is in the gap and the curves give one under 2.5", "methods_and_checks": ["DFT, in supercells of 120 to 224 sites, with the screened hybrid HSE06, r²SCAN with 1/ε∞ of exact exchange (DD-r²SCAN), the middle-range hybrid HISS and plain r²SCAN. Each has its own band edges and its own curves, along the line between the two charges' minima. A small v is a vacancy. These missed their lab check: half of 16 in HSE06 were 0.12 to 2.3 eV where the measured activation energy is under 0.09, so a high one doesn't show that the real capture is slow."], "members": [{"member": "(+3/+2)", "note": "It lies on site 2 of In's 2 kinds (6 O at a mean 2.19 Å in the crystal). Its own record has further notes."}, {"member": "(+2/+1)", "note": "It lies on site 2 of In's 2 kinds (6 O at a mean 2.19 Å in the crystal). Its own record has further notes."}]}]}